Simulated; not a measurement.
{"formula": "Zr2CuSb3", "space_group": "P-4m2", "property": "surface energy and work function", "of": {"face": "(1 0 1)", "terminations": ["Sb, with Cu at 0.44 Å beneath it as cut", "Sb, with Sb at 0.44 Å and Zr at 1.29 Å beneath it as cut"]}, "method": {"name": "r²SCAN on a slab", "program": "dft", "known_error": "In our r²SCAN tests, work functions were 0.2 eV too low on average and up to 0.7 (37 faces of 16 crystals), and five elements' mean surface energies within 21% of measurement; compounds' are untested."}, "notes": ["The surface stress is rough: in our test on one face of a metal, it went from 0.8 to 1.9 N/m with the mesh and the thickness.", "The cut breaks 13.4 Zr–Sb (2.94 to 3.00 Å), 5.4 Cu–Sb (2.78 Å) and 2.7 Zr–Cu (3.00 Å) bonds per nm², for the two new faces together.", "The slab's two sides differ, so its energy and stress are their means, and any pair of numbers is in the order of the terminations.", "The slab is bare and stoichiometric. A learned potential (PET-OMat) chose its cut and starting positions, from which r²SCAN relaxed it, with its middle held. A reconstruction may have been missed, and no other thickness was tried.", "The values leave out spin–orbit coupling."], "caution": "Some of these results are doubtful; see the notes after them.", "values": {"mean_surface_energy_J_per_m2": 1.15, "work_function_eV": [4.69, 4.71], "mean_tensile_surface_stress_averaged_over_directions_N_per_m": 0.7, "outer_atoms_move_out_from_slab_middle_A": [{"Sb": 0.3}, {"Sb": -0.14}]}, "structure": {"cell": {"a": 3.926, "c": 8.633}, "sites": [["Zr", "2g", 0, 0.5, 0.2634], ["Cu", "1a", 0, 0, 0], ["Sb", "1b", 0.5, 0.5, 0], ["Sb", "2g", 0, 0.5, 0.623]], "relaxed_in": "r²SCAN", "starting_structure": "a measured one from the Crystallography Open Database", "slab": {"atoms": 24, "thickness_A": 14.3, "surface_cell": {"a": 3.93, "b": 9.48, "gamma": 90.0}}}, "ground_state": {"method": "r²SCAN", "program": "dft", "energy_above_hull_meV_per_atom": 65, "magnetic_order": "none"}, "notes_on_the_results": {"notes": ["Relaxing forms new Cu–Sb bonds of 2.68 Å in place of severed ones.", "It moves Cu atoms by up to 1.1 Å, so the values are of a face that has rearranged, and may no longer end as it was cut."]}, "run_times": {"this_property": ["The learned potential PET-OMat, first guess at the structure, which DFT may not use (6 atoms): 12 s on 4 vCPUs (AMD EPYC).", "The learned potential PET-OMat, screening and relaxations of candidate slabs, 3 runs (at most 112 atoms): from 70 s (1 face) to 4.0 min (12 faces) on 16 vCPUs (AMD EPYC), summing to 6.3 min.", "r²SCAN relaxation in a fixed cell, 6 runs (cell with vacuum): from 20 s (12 atoms, 100 k-points, 4 steps) to 5.5 min (48 atoms, 20 k-points, 9 steps) on 16 vCPUs (AMD EPYC), summing to 16 min.", "r²SCAN single point, 4 runs: from 24 s (12 atoms, 196 k-points, cell with vacuum) to 64 s (6 atoms, 1,596 k-points) on 4 vCPUs (AMD EPYC), summing to 2.5 min.", "r²SCAN single point, 7 runs: from 50 s (12 atoms, 714 k-points) to 3.9 min (48 atoms, 42 k-points, cell with vacuum) on 16 vCPUs (AMD EPYC), summing to 15 min.", "Together these used 10 vCPU-hours.", "These runs were for 6 cuts of its faces together."]}}